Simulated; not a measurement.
{"formula": "Sr2Ca(BO3)2", "space_group": "C2/m", "property": "surface energy and band edges", "of": {"face": "(1 1 -2)", "termination": "O, with SrO at 0.32 Å beneath it as cut"}, "method": {"name": "r²SCAN on a slab, with HSE06 for the band edges that are marked so", "program": "dft", "known_error": "In our tests on ten faces, ionisation energies were on average 0.4 eV off in HSE06 and 0.8 in r²SCAN, and up to 1.1 and 1.7 too low (MgO), and seven faces' affinities 0.3 and 0.4 eV off on average, and up to 0.9 and 1.2; the surface energy is untested."}, "notes": ["The cut breaks 15.8 Sr–O (2.63 to 2.83 Å) and 3.9 Ca–O (2.29 Å) bonds per nm², for the two new faces together.", "The slab is bare and stoichiometric. A learned potential (PET-OMat) chose its cut and starting positions, from which r²SCAN relaxed it, with its middle held. A reconstruction may have been missed.", "The remaining notes are on the crystal's structure and ground state.", "The gap in r²SCAN is typically 20 to 30% too narrow, by our tests."], "caution": "Some of these results are doubtful; see the notes after them.", "structure": {"cell": {"a": 9.281, "b": 5.287, "c": 6.437, "beta": 119.08}, "sites": [["Sr", "4i", 0.2048, 0, 0.6831], ["Ca", "2a", 0, 0, 0], ["B", "4i", 0.4513, 0, 0.2524], ["O", "4i", 0.2827, 0, 0.1508], ["O", "8j", 0.0387, 0.2752, 0.2984]], "relaxed_in": "r²SCAN", "starting_structure": "a calculated one, made by putting other elements into a structure from the Materials Project or the Crystallography Open Database and relaxing it with the learned potential PET-OMat", "slab": {"atoms": 66, "thickness_A": 16.3, "surface_cell": {"a": 5.34, "b": 9.84, "gamma": 74.6}}}, "values": {"surface_energy_J_per_m2": 0.55, "ionisation_energy_eV": 4.91, "electron_affinity_eV": 0.33, "ionisation_energy_hse06_eV": 5.7, "electron_affinity_hse06_eV": 0.01, "tensile_surface_stress_averaged_over_directions_N_per_m": 0.0, "outer_atoms_move_out_from_slab_middle_A": {"O": -1.25}}, "ground_state": {"method": "r²SCAN", "program": "dft", "energy_above_hull_meV_per_atom": 4, "magnetic_order": "none"}, "notes_on_the_results": {"notes": ["Relaxing moves O atoms by up to 1.3 Å, so the values are of a face that has rearranged, and may no longer end as it was cut."]}, "run_times": {"this_property": ["The learned potential PET-OMat, first guess at the structure, which DFT may not use (11 atoms): 12 s on 4 vCPUs (Intel Xeon).", "The learned potential PET-OMat, screening and relaxations of candidate slabs, 3 runs (at most 128 atoms): from 42 s (1 face) to 5.5 min (12 faces) on 16 vCPUs, summing to 9.9 min.", "r²SCAN relaxation in a fixed cell, 2 runs (cell with vacuum): 22 s (22 atoms, 16 k-points, 6 steps) and 57 s (44 atoms, 6 k-points, 7 steps) on 4 vCPUs (Intel Xeon).", "r²SCAN relaxation in a fixed cell, 6 runs (cell with vacuum): from 15 s (55 atoms, 16 k-points, 6 steps) to 40 s (66 atoms, 6 k-points, 6 steps) on 16 vCPUs, summing to 2.5 min.", "r²SCAN single point, 10 runs: from 6 s (11 atoms, 80 k-points) to 56 s (33 atoms, 16 k-points, cell with vacuum) on 4 vCPUs, summing to 5.0 min.", "r²SCAN single point, 5 runs (cell with vacuum): from 7 s (44 atoms, 6 k-points) to 37 s (55 atoms, 16 k-points) on 16 vCPUs, summing to 96 s.", "r²SCAN single point with band energies, 4 runs (cell with vacuum): from 22 s to 2.3 min (both of those: 55 atoms, 16 k-points, bands at 26 k-points) on 16 vCPUs, summing to 3.7 min.", "r²SCAN single point with band energies, 2 runs (11 atoms, bands at 1 k-point): 7 s (36 k-points) and 9 s (60 k-points) on 4 vCPUs (Intel Xeon).", "HSE06 single point with band energies (11 atoms, 36 k-points, bands at 2 k-points): 4 s on 16 vCPUs (AMD EPYC).", "HSE06 single point, 4 runs (cell with vacuum): from 9 s (22 atoms, 9 k-points) to 1.8 min (44 atoms, 6 k-points) on 16 vCPUs, summing to 3.2 min.", "Together these used 6.0 vCPU-hours.", "These runs were for 4 cuts of its faces together."]}}